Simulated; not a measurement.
{"formula": "RbAg2PSe2S2", "space_group": "C2", "property": "refractive index and optical absorption", "method": {"name": "r²SCAN+rVV10 by independent particles, moved to HSE06's gap, without excitons, local fields, phonons or spin–orbit coupling", "program": "dft", "known_error": "In our tests on 54 crystals with direct gaps over 1.2 eV, it missed the refractive index measured below the gap by 3% on average, while Abbe numbers were about a quarter too high, and absorption near the edge was often only half the measured."}, "notes": ["Local fields, which are strong in a molecule or a molecular ion, would lower the index most along its bonds, and can halve the birefringence.", "The onsets share the error of HSE06's gap. In our tests on 80 compounds of Cu or Ag, HSE06 missed the measured gap by 0.35 eV on average, and was usually too narrow.", "Coordinates of k are in the reciprocal axes of the conventional cell.", "The remaining notes are on the crystal's structure and ground state.", "r²SCAN+rVV10 puts Cu's and Ag's filled d levels too high, so such a compound's gap is typically 0.6 to 1.1 eV too narrow, and can close."], "caution": "Some of these results are doubtful; see the notes after them.", "values": {"refractive_index_at_long_wavelengths": 2.43, "electronic_permittivity": 5.91, "refractive_index_at_589_nm": 2.6, "refractive_index_at_589_nm_by_polarisation": {"at 12° from a": 2.47, "along b": 2.64, "at 25° from c": 2.69}, "birefringence_at_long_wavelengths": 0.154, "birefringence_at_589_nm": 0.211, "abbe_number": null, "onset_of_direct_absorption_at_1_per_μm_eV": 2.92, "onset_above_band_gap_eV": 1.09, "onset_of_direct_absorption_at_10_per_μm_eV": 3.46, "direct_absorption_at_589_nm_per_μm": 0.091, "efficiency_of_an_ideal_solar_cell_0.5_μm_thick_by_direct_absorption_percent": 6.1}, "structure": {"cell": {"a": 10.39, "b": 6.723, "c": 6.894, "beta": 126.72}, "sites": [["Rb", "2a", 0, 0, 0], ["Ag", "4c", 0.309, 0.413, 0.3135], ["P", "2b", 0, 0.4192, 0.5], ["Se", "4c", 0.1155, 0.6073, 0.8292], ["S", "4c", 0.1686, 0.2477, 0.5126]], "relaxed_in": "r²SCAN+rVV10", "starting_structure": "a calculated one from the Open Quantum Materials Database"}, "ground_state": {"method": "r²SCAN+rVV10", "program": "dft", "energy_above_hull_meV_per_atom": 8, "magnetic_order": "none"}, "notes_on_the_results": {"notes": ["Every transition is moved up by 0.65 eV, which makes the least direct gap 2.01 eV, as in HSE06. The band gap in HSE06 is 1.83 eV, and without phonons nothing is absorbed between the two.", "The transition across r²SCAN+rVV10's least direct gap, at the zone-boundary point k = (1, 0, 0), is weak: its Kane energy 2|p|²/m is 0.06 eV, as a mean over polarisations. The first transition at that point whose mean Kane energy is 1 eV or more lies 1.43 eV higher.", "Direct absorption that is under 1 per μm, but can still matter in a thick piece, begins at the least direct gap of 2.01 eV.", "Some polarisation reaches 1 per μm at 2.86 eV, and at 2.97 eV all of them do, a spread of 0.11 eV. The first polarisation lies along b and the last at 17° from a, 90° apart.", "Up to 9 eV, the mean ε₂, smoothed by 0.1 eV, has peaks of 8.0 at 4.7 eV, 8.4 at 5.3 eV and 6.7 at 8.2 eV.", "Light of 589 nm lies above the direct gap, so the index there is the real part of a complex one, which we haven't tested and which can change fast with the wavelength. The mean index rises by 0.1537 from 656 to 486 nm, for an Abbe number of 10.4, which doesn't count, since the crystal absorbs at or near those wavelengths.", "Sunlight (AM1.5G) offers 18.7 mA/cm² above the band gap of 1.83 eV, of which a film 500 nm thick on a mirror, with no reflection at its front, absorbs 4.4 by direct transitions. With only the radiative loss of a perfect absorber with that gap, a film's efficiency would be 6.1%.", "The remaining notes are on the crystal's structure and ground state.", "The crystal's relaxation moved far from the starting structure."]}, "run_times": {"this_property": ["HSE06 single point with band energies (8 atoms, 80 k-points, bands at 4 k-points): 34 s on 16 vCPUs (Intel Xeon).", "r²SCAN+rVV10 single point with independent-particle optics (8 atoms, 96 k-points, 48-point k-mesh for the optics, 84 bands, k·p interpolation between the k-points): 43 s on 4 vCPUs (Intel Xeon).", "r²SCAN+rVV10 single point with independent-particle optics (8 atoms, 96 k-points, 1 k-point for the optics, 13 empty bands): 32 s on 4 vCPUs (Intel Xeon).", "Together these used 14 vCPU-minutes."]}}